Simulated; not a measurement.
{"formula": "TlAs3O8", "space_group": "P-3", "property": "electric field gradients and quadrupole couplings", "method": {"name": "r²SCAN", "program": "dft", "known_error": "In our tests on 74 crystals, 83 quadrupole couplings of various elements lay typically 10% from the measured ones, and within 25% four times in five, though small ones can be far off."}, "notes": ["The gradients are for atoms at rest. Vzz is the tensor's principal value of largest size. A coupling is the size of eQVzz/h, for the isotope's tabulated quadrupole moment Q (Stone, IAEA, INDC(NDS)-0833, 2021). A site's number counts its element's sites in the structure's order.", "Spin–orbit coupling is left out, which can move the gradients at and beside Tl. In our tests it moved some heavy elements' by next to nothing, and Bi's in Bi₂Se₃ by over half.", "We haven't compared a gradient at Tl with measurement, so the known error doesn't cover it.", "The remaining notes are on the crystal's structure and ground state.", "The gap in r²SCAN is typically 20 to 30% too narrow, by our tests."], "caution": "Some of these results are doubtful; see the notes after them.", "structure": {"cell": {"a": 4.787, "c": 8.855}, "sites": [["Tl", "1a", 0, 0, 0], ["As", "1b", 0, 0, 0.5], ["As", "2d", "1/3", "2/3", 0.3103], ["O", "2d", "1/3", "2/3", 0.1261], ["O", "6g", 0.0155, 0.3145, 0.3782]], "relaxed_in": "r²SCAN", "starting_structure": "a calculated one from the Alexandria database"}, "values": {"sites": {"Tl": {"Vzz_1e21_V_per_m2": 8.54, "asymmetry": 0.0}, "As1": {"Vzz_1e21_V_per_m2": 0.0}, "As2": {"Vzz_1e21_V_per_m2": -13.0, "asymmetry": 0.0, "Vzz_axis": "along c (towards a neighbouring O)", "isotope": "75As", "quadrupole_coupling_size_MHz": 97.6, "highest_NQR_line_MHz": 48.8}, "O1": {"Vzz_1e21_V_per_m2": 14.4, "asymmetry": 0.0, "isotope": "17O", "quadrupole_coupling_size_MHz": 8.89, "highest_NQR_line_MHz": 2.67}, "O2": {"Vzz_1e21_V_per_m2": 15.8, "asymmetry": 0.62, "isotope": "17O", "quadrupole_coupling_size_MHz": 9.78, "highest_NQR_line_MHz": 2.75}}}, "ground_state": {"method": "r²SCAN", "program": "dft", "energy_above_hull_meV_per_atom": 13, "magnetic_order": "none"}, "notes_on_the_results": {"notes": ["By Löwdin's projections, As2's p orbital along the axis of Vzz holds 0.66 electrons, and the two across it 0.65 each on average. These counts move charge from anions to cations, so they compare only between sites with like neighbours, and to about 0.03 electron. In our tests an imbalance of under 0.2 electron followed the gradient poorly.", "At As1, Vzz is under 0.005 in size, and is counted as zero."]}, "run_times": {"this_property": ["r²SCAN single point with electric field gradients (12 atoms, 243 k-points): 18 s on 4 vCPUs (Intel Xeon).", "r²SCAN single point (12 atoms, 243 k-points): 24 s on 4 vCPUs (Intel Xeon).", "Together these used 2.8 vCPU-minutes."]}}